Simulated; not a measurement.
{"formula": "SrLaBi", "space_group": "I4/mmm", "property": "Bader charges", "method": {"name": "r²SCAN+rVV10, with Bader's analysis of the density", "program": "our DFT code", "known_error": "In our tests on over 100 crystals, our DFT code's and VASP's mean charges of an element differed by 0.01 e in the median, and by about 0.3 e at most, in perchlorates, where our DFT code's match a calculation with all the electrons."}, "notes": ["A Bader charge is not an oxidation state: in a salt it's usually smaller, and in an alloy it also counts how the atoms share the space.", "Our own script averages the atoms' charges, and gives any maximum of the density on a bond between two like atoms of a non-metal or metalloid to those atoms.", "Electrons between the atoms, as in an electride, count as an atom's unless the density has a maximum there.", "The values leave out spin–orbit coupling."], "caution": "The crystal's structure or ground state is in some doubt; see the notes after the results.", "values": {"mean_charges_e": {"Sr": 1.34, "La": 0.56, "Bi": -1.9}, "mean_basin_volumes_Å3": {"Sr": 22.8, "La": 31.6, "Bi": 53.8}}, "structure": {"cell": {"a": 4.844, "c": 18.458}, "sites": [["Sr", "4e", 0, 0, 0.1771], ["La", "4c", 0, 0.5, 0], ["Bi", "4e", 0, 0, 0.3641]], "relaxed_in": "r²SCAN+rVV10", "starting_structure": "a calculated one, made by putting other elements into a structure from the Materials Project or the Crystallography Open Database and relaxing it with the learned potential PET-OMat"}, "ground_state": {"method": "r²SCAN+rVV10", "program": "our DFT code", "energy_above_hull_meV_per_atom": 12, "magnetic_order": "ferromagnetic", "kind_of_order_is_decided_in_this_method": false}, "notes_on_the_results": {"notes": ["The remaining notes are on the crystal's structure and ground state.", "The magnetic order is undecided, since the lowest states are too close to rank with confidence. DFT often gives a metal weak moments that the real one lacks, so this one's may not be real."]}, "run_times": {"this_property": ["Our DFT code, r²SCAN+rVV10 single point with Bader charges (6 atoms, 400 k-points, spin-polarised): 2.0 min on 4 vCPUs (AMD EPYC)."]}}